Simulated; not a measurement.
{"formula": "Rh4Ir5", "space_group": "I4/mmm", "property": "plasma frequency and Fermi velocity", "method": {"name": "r²SCAN", "program": "The DFT code and BoltzTraP2 26.3.1", "known_error": "In our tests on 28 metals, its plasma frequencies missed the measured ones by 13% in the median and were mostly too high, most of all in the magnets Fe and FeSn, at 1.7 and 2.6 times the measured."}, "notes": ["BoltzTraP2 interpolated the bands from 7650 irreducible k-points. The sums over the Fermi surface are at 300 K, without spin–orbit coupling. The plasma frequency is Drude's, unscreened. All electrons are taken to have one mean free path λ, which isn't calculated. Correlations that make electrons heavier are left out."], "structure": {"cell": {"a": 8.115, "c": 3.824}, "sites": [["Rh", "8i", 0.3303, 0, 0], ["Ir", "2a", 0, 0, 0], ["Ir", "8h", 0.3337, 0.3337, 0]], "relaxed_in": "r²SCAN", "starting_structure": "a calculated one from the Alexandria database"}, "values": {"plasma_frequency_eV": 7.84, "rms_fermi_velocity_1e5_m_per_s": 5.78, "resistivity_times_mean_free_path_1e-16_ohm_m2": 4.99, "lowest_plasma_frequency_eV": 7.83, "highest_plasma_frequency_eV": 7.85, "resistivity_times_mean_free_path_along_best_axis_1e-16_ohm_m2": 4.9, "resistivity_times_mean_free_path_along_worst_axis_1e-16_ohm_m2": 5.04}, "ground_state": {"method": "r²SCAN", "program": "dft", "energy_above_hull_meV_per_atom": 2, "magnetic_order": "none"}, "notes_on_the_results": {"notes": ["The plasma frequency is 7.85 eV in the ab plane and 7.83 along c, with a root mean square of 7.84. On their own k-mesh, these sums have 0.98 states per eV and atom at the Fermi level.", "The resistivity times λ is 5.04 × 10⁻¹⁶ Ω m² in the ab plane and 4.90 along c, with a harmonic mean of 4.99."]}, "run_times": {"this_property": ["r²SCAN single point with band energies, 2 runs (9 atoms, 360 k-points): 16 s (bands at 78 k-points) and 53 s (bands at 159 k-points) on 4 vCPUs (Intel Xeon).", "r²SCAN single point with band energies, 18 runs (9 atoms, 360 k-points): from 13 s (bands at 430 k-points) to 27 s (bands at 910 k-points) on 16 vCPUs, summing to 5.4 min.", "BoltzTraP2, band interpolation and Boltzmann transport, 5 runs (9 atoms, 14 bands): from 8 s (78 irreducible k-points) to 66 s (2,730 irreducible k-points) on 4 vCPUs (Intel Xeon), summing to 2.0 min.", "BoltzTraP2, band interpolation and Boltzmann transport (9 atoms, 14 bands, 7,650 irreducible k-points): 4.9 min on 32 vCPUs (AMD EPYC).", "Together these used 4.3 vCPU-hours."]}}